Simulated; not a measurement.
{"formula": "Sc3RuAl3Ge2", "space_group": "P-62m", "property": "Bader charges", "method": {"name": "r²SCAN, with Bader's analysis of the density", "program": "our DFT code", "known_error": "In our tests on over 100 crystals, our DFT code's and VASP's mean charges of an element differed by 0.01 e in the median, and by about 0.3 e at most, in perchlorates, where our DFT code's match a calculation with all the electrons."}, "notes": ["A Bader charge is not an oxidation state: in a salt it's usually smaller, and in an alloy it also counts how the atoms share the space.", "Our own script averages the atoms' charges, and gives any maximum of the density on a bond between two like atoms of a non-metal or metalloid to those atoms.", "Electrons between the atoms, as in an electride, count as an atom's unless the density has a maximum there."], "values": {"mean_charges_e": {"Sc": 1.54, "Ru": -4.07, "Al": 1.41, "Ge": -2.39}, "mean_basin_volumes_Å3": {"Sc": 11.5, "Ru": 34.8, "Al": 9.5, "Ge": 29.5}}, "structure": {"cell": {"a": 6.659, "c": 4.081}, "sites": [["Sc", "3f", 0.4187, 0, 0], ["Ru", "1a", 0, 0, 0], ["Al", "3g", 0.7659, 0, 0.5], ["Ge", "2d", "1/3", "2/3", 0.5]], "relaxed_in": "r²SCAN", "starting_structure": "a calculated one from the Alexandria database"}, "ground_state": {"method": "r²SCAN", "program": "our DFT code", "energy_above_hull_meV_per_atom": 0, "magnetic_order": "none"}, "run_times": {"this_property": ["Our DFT code, r²SCAN single point with Bader charges (9 atoms, 768 k-points): 34 s on 4 vCPUs (AMD EPYC)."]}}